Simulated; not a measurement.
{"formula": "YMgAl", "space_group": "P6_3/mmc", "property": "orbital make-up of the electronic states", "method": {"name": "r²SCAN, with Löwdin's projections of the states", "program": "our DFT code", "known_error": "In our tests on 61 crystals, our DFT code and VASP agreed within 0.05 eV on a centre and 1 point on a share nine times in ten, but another choice of orbitals often changes a share by 10 to 60% of itself, and typically moves a centre by 0.1 eV, or by 0.3 for an early metal's d and 0.7 for a metal's p."}, "notes": ["Our DFT code projects the states on free atoms' orbitals, made orthogonal by Löwdin's method, and our own script averages over energy, so counts and shares are approximate.", "A shell's centre is the mean energy of the middle 80% of its filled states, over all its element's atoms, and its marks are the means around their 10% and 90% points. Its count includes its share of the bonds, so a formally empty shell has one too.", "Energies are from the Fermi level, and states are counted down to −17 eV. A shell may have gaps between its marks, so its centre is a mean and needn't be a level. Weight in a distant band can pull a mark far out, and the centre too.", "Densities of states are of both spins, and are converged to about 5%, except beside narrow peaks and in dips. Those at the Fermi level are averaged over about 0.1 eV, so beside a steep edge they take in its tail.", "The rest of the states lies in shells that aren't named, such as most elements' outer s, or in no orbital, as between the atoms. Most metals' empty p shells aren't projected on, so their neighbours' counts and shares take in part of that weight.", "The d shell of Y is wide enough to take in part of the neighbours' states, so its weight in the filled states and at the Fermi level can be too high."], "structure": {"cell": {"a": 5.072, "c": 6.176}, "sites": [["Y", "2c", "1/3", "2/3", 0.25], ["Mg", "2a", 0, 0, 0], ["Al", "2d", "1/3", "2/3", 0.75]], "relaxed_in": "r²SCAN", "starting_structure": "a calculated one from the Alexandria database"}, "values": {"filled_shells": {"Y 4d": {"electrons_per_atom": 2.6, "centre_eV": -1.67, "lower_mark_eV": -4.3, "upper_mark_eV": -0.3}, "Al 3p": {"electrons_per_atom": 2.7, "centre_eV": -1.77, "lower_mark_eV": -4.1, "upper_mark_eV": -0.5}}, "states_at_the_fermi_level_per_eV_per_atom": 0.26, "mean_states_per_eV_per_atom_in_ranges_from_the_fermi_level": {"−1.5 to 0 eV": 0.67, "−0.3 to 0 eV": 0.42, "0 to 0.3 eV": 0.19, "0 to 1.5 eV": 0.48}, "shares_at_the_fermi_level_percent": {"Y 4d": 59, "Al 3p": 31, "the rest": 10}, "states_at_the_fermi_level_per_eV_per_atom_of_its_element": {"Y 4d": 0.45, "Al 3p": 0.24}}, "ground_state": {"method": "r²SCAN", "program": "our DFT code", "energy_above_hull_meV_per_atom": 45, "magnetic_order": "none"}, "notes_on_the_results": {"notes": ["Within 1.5 eV of the Fermi level the density of states, per eV and atom and averaged over about 0.1 eV, is highest (1.03) at −1.25 eV. It stays above half of that from −1.78 to −0.23 eV, which reaches beyond those 1.5 eV. Within 1.5 eV of the Fermi level it is lowest (0.18) at +0.15 eV.", "The remaining notes are on the crystal's structure and ground state.", "The crystal lies 45 meV per atom above another structure of this formula, one from the Materials Project in space group P-62m."]}, "run_times": {"this_property": ["Our DFT code, r²SCAN single point with density of states (6 atoms, 384 k-points, 2,475-point k-mesh for the density of states): 19 s on 4 vCPUs (AMD EPYC)."]}}